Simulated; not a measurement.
{"formula": "Ca2RuIr3Si4", "space_group": "P-4m2", "property": "electric field gradients and quadrupole couplings", "method": {"name": "r²SCAN", "program": "dft", "known_error": "These runs use's own PAW data, which differ from the ground state's."}, "notes": ["The gradients are for atoms at rest. Vzz is the tensor's principal value of largest size. A coupling is the size of eQVzz/h, for the isotope's tabulated quadrupole moment Q (Stone, IAEA, INDC(NDS)-0833, 2021). A site's number counts its element's sites in the structure's order.", "Spin–orbit coupling is left out, which can move the gradients at and beside Ir. In our tests it moved some heavy elements' by next to nothing, and Bi's in Bi₂Se₃ by over half."], "caution": "Some of these results are doubtful; see the notes after them.", "values": {"sites": {"Ca": {"Vzz_1e21_V_per_m2": 0.45, "asymmetry": 0.01, "isotope": "43Ca", "quadrupole_coupling_size_MHz": 0.446, "highest_NQR_line_MHz": 0.095}, "Ru": {"Vzz_1e21_V_per_m2": 9.47, "asymmetry": 0.0, "isotope": "101Ru", "quadrupole_coupling_size_MHz": 105, "highest_NQR_line_MHz": 31.6}, "Ir1": {"Vzz_1e21_V_per_m2": 34.7, "asymmetry": 0.0, "Vzz_axis": "along c", "isotope": "191Ir", "quadrupole_coupling_size_MHz": 684, "highest_NQR_line_MHz": 342}, "Ir2": {"Vzz_1e21_V_per_m2": -10.5, "asymmetry": 0.1, "Vzz_axis": "along c (towards a neighbouring Si)", "isotope": "191Ir", "quadrupole_coupling_size_MHz": 207, "highest_NQR_line_MHz": 104}, "Si1": {"Vzz_1e21_V_per_m2": -1.74, "asymmetry": 0.0}, "Si2": {"Vzz_1e21_V_per_m2": -1.85, "asymmetry": 0.0}, "Si3": {"Vzz_1e21_V_per_m2": -0.77, "asymmetry": 0.94}}}, "structure": {"cell": {"a": 4.159, "c": 9.691}, "sites": [["Ca", "2g", 0, 0.5, 0.2463], ["Ru", "1a", 0, 0, 0], ["Ir", "1b", 0.5, 0.5, 0], ["Ir", "2g", 0, 0.5, 0.6268], ["Si", "1c", 0.5, 0.5, 0.5], ["Si", "1d", 0, 0, 0.5], ["Si", "2g", 0, 0.5, 0.879]], "relaxed_in": "r²SCAN", "starting_structure": "a calculated one from the Alexandria database"}, "ground_state": {"method": "r²SCAN", "program": "dft", "energy_above_hull_meV_per_atom": 56, "magnetic_order": "none"}, "notes_on_the_results": {"notes": ["By Löwdin's projections in the DFT code, Ir1's d orbitals hold 8.16 electrons, and dxy + dx²−y² − (dxz + dyz)/2 − dz² is −0.24, with z along the axis of Vzz; Ir2's d orbitals hold 8.20 electrons, and dxy + dx²−y² − (dxz + dyz)/2 − dz² is +0.02, with z along the axis of Vzz. These counts move charge from anions to cations, so they compare only between sites with like neighbours, and to about 0.03 electron. A positive imbalance makes Vzz more positive, but uneven p orbitals, which aren't counted, often outweigh it.", "The gradient at Ir1 and Ir2 is less sure than the known error says.", "At Ca, Ru, Si1, Si2 and Si3, a coarser mesh of k-points may change the gradient by up to a quarter, or by 0.04 × 10²¹ V/m² where it is small.", "Where the asymmetry is near 1, Vzz's sign and axis say little."]}, "run_times": {"this_property": ["r²SCAN single point with electric field gradients (10 atoms, 2,352 k-points): 65 s on 4 vCPUs (Intel Xeon).", "r²SCAN single point with electric field gradients on a coarser k-mesh as a check (10 atoms, 1,152 k-points): 46 s on 4 vCPUs (Intel Xeon).", "r²SCAN single point (10 atoms, 576 k-points): 39 s on 4 vCPUs (Intel Xeon).", "Together these used 10 vCPU-minutes."]}}